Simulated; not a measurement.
{"formula": "NaSrCeBr6", "space_group": "P-31c", "property": "orbital make-up of the electronic states", "method": {"name": "r²SCAN+U (U = 1 eV on Ce), with Löwdin's projections of the states", "program": "dft", "known_error": "We haven't tested it with a U on an f shell, and without a U another choice of orbitals often changes a share by 10 to 60% of itself, and typically moves a centre by 0.1 eV, or by 0.3 for an early metal's d and 0.7 for a metal's p."}, "notes": ["The DFT code projects the states on free atoms' orbitals, made orthogonal by Löwdin's method, and our own script averages over energy, so counts and shares are approximate.", "A shell's centre is the mean energy of the middle 80% of its filled states, over all its element's atoms, and its marks are the means around their 10% and 90% points. Its count includes its share of the bonds, so a formally empty shell has one too.", "Energies are from the valence-band top, and states are counted down to −12 eV, or −17 for Ce 5d and Br 4p. A shell may have gaps between its marks, so its centre is a mean and needn't be a level. Weight in a distant band can pull a mark far out, and the centre too.", "The U lowers the filled states of the shell that it acts on and raises the empty ones, so these figures depend on its size.", "The shares of the highest filled and the lowest empty state are means over any states that are degenerate with them. Those within 0.3 eV can differ, since a flatter band nearby can outweigh that state.", "The rest of the states lies in shells that aren't named, such as most elements' outer s, or in no orbital, as between the atoms. Most metals' empty p shells aren't projected on, so their neighbours' counts and shares take in part of that weight.", "The empty d shell of Sr is projected on for the shares, and not for the counts.", "The d shells of Sr and Ce are wide enough to take in part of the neighbours' states, so their weight in the filled states can be too high.", "These states are calculated without spin–orbit coupling, which would split Br 4p and Ce 4f.", "The remaining notes are on the crystal's structure and ground state.", "In our tests on UO₂, CeO₂ and CeF₃, the gap in r²SCAN+U was about 1 to 3 eV too narrow (against the measured gaps in Chen and Kaltsoyannis, J. Phys. Chem. C 126, 11426, 2022; Lukens et al., Chemical Science, 2023; and Itoh et al., Journal of Luminescence, 2009).", "r²SCAN+U can choose the wrong magnetic order, or give one to a crystal that really has none."], "caution": "The crystal's structure or ground state is in some doubt; see the notes after the results.", "values": {"filled_shells": {"Ce 5d": {"electrons_per_atom": 1.6, "centre_eV": null, "lower_mark_eV": null, "upper_mark_eV": -2.0}, "Ce 4f": {"electrons_per_atom": 1.2, "centre_eV": -0.12, "lower_mark_eV": -1.8, "upper_mark_eV": 0.0}, "Br 4p": {"electrons_per_atom": 5.6, "centre_eV": -2.23, "lower_mark_eV": -3.1, "upper_mark_eV": -1.5}}, "shares_within_0.3_eV_of_the_valence_band_top_percent": {"Ce 4f": 100}, "shares_within_0.3_eV_of_the_conduction_band_bottom_percent": {"Ce 4f": 96, "Br 4p": 3, "the rest": 1}, "shares_of_the_highest_filled_state_percent": {"Ce 4f": 100}, "shares_of_the_lowest_empty_state_percent": {"Ce 4f": 96, "Br 4p": 2, "Sr 4d": 1, "the rest": 1}, "other_spins_edge_below_the_valence_band_top_eV": 1.26, "other_spins_edge_above_the_conduction_band_bottom_eV": 0.86, "top_and_bottom_have_opposite_spins": false}, "structure": {"cell": {"a": 7.427, "c": 13.388}, "sites": [["Na", "2c", "1/3", "2/3", 0.25], ["Sr", "2b", 0, 0, 0], ["Ce", "2d", "2/3", "1/3", 0.25], ["Br", "12i", 0.0033, 0.3461, 0.627]], "relaxed_in": "r²SCAN+U (U = 1 eV on Ce)", "starting_structure": "a calculated one from the Alexandria database"}, "ground_state": {"method": "r²SCAN+U", "program": "dft", "energy_above_hull_meV_per_atom": 27, "magnetic_order": "ferromagnetic", "kind_of_order_is_decided_in_this_method": false}, "notes_on_the_results": {"notes": ["Part of Ce 5d lies far down, among the s bands, which pull its lower mark down to −13.9 eV, and can pull its centre too, which comes out at −3.84 eV, so neither is given as a value.", "The remaining notes are on the crystal's structure and ground state.", "The magnetic order is undecided, since the lowest states are too close to rank with confidence. The spins lie 7.4 Å or more apart and hardly couple, so they would be paramagnetic at all but the lowest temperatures.", "The electrons with a U may settle in several states, and this is the lowest that a search found in this cell."]}, "run_times": {"this_property": ["r²SCAN+U single point with density of states, 2 runs (18 atoms, 48 k-points, 405-point k-mesh for the density of states, spin-polarised): 78 s to 1.7 min each on 16 vCPUs (Intel Xeon).", "Of these, the runs added for the analysis of the shells (methods run: r²SCAN+U) used 21 vCPU-minutes.", "Of these, the runs added for the analysis of the band edges (methods run: r²SCAN+U) used 28 vCPU-minutes.", "A calculation may also rest on runs that weren't added for it."]}}